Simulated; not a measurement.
{"formula": "HfS2", "space_group": "P-3m1", "property": "a dopant's or impurity's charge states, levels and formation energy", "of": {"defect": "Ta on Hf's site"}, "series": ["Guests on Hf's site in HfS2 (P-3m1)", "Ta on Hf's site in different crystals"], "results": {"r²SCAN+rVV10": {"method": {"name": "r²SCAN+rVV10 supercell at one k-point, searched from several starting structures in PBEsol, corrected for its size, and set against HSE06's band edges, with the energies of the states that are stable or nearly so from a larger supercell of 108 atoms at four k-points", "program": "VASP 6.6.1 for the supercells and the alignment of the band edges, and our DFT code for the host's permittivities, gap in HSE06 and competing phases, with our own scripts for the search, the relaxations and the size correction", "known_error": "As it's run here, against 33 measured levels of 4d and 5d metals on a site (21 in Si or Ge), this method was 0.18 eV off on average, or 14% of the gap (35% at worst), and mostly too high, where guessing mid-gap is 26% off. Any that it didn't find in the gap (5) count as at its edge. That passed our mark. As it's run here, 16 levels of single donors were 0.12 eV from measured ones on average, or 39% of their mean depth. It gave no value for 4 more, which may be the harder ones. The tests of the method as it's run here weren't blind: the calculation, and our rules for which values count, were refined after results on those cases had been seen, though nothing was fitted to them. With earlier builds and no larger supercell, a blind test missed our pass mark on 20 donors, whose depths were 0.15 eV from measured ones on average (75% of the mean depth). Formation energies were checked only for 8 interstitial 3d metals in Si, and were 0.43 eV (16%) from measured ones on average, and mostly too low.", "formation_energies": "They are VASP's, all lowered by 0.06 eV, which is our DFT code's difference from it on single points at a charge of +1, each with its own elements. That is because VASP's PAW files here are lighter."}, "values": {"host_band_gap_in_HSE06_eV": 1.85, "stable_charges": [1, 0, -1], "transition_levels": [{"charges": "+1/0", "rests_on": "the carrier's orbital in the distorted cell without it, which avoids self-interaction", "above_valence_band_eV": 1.39, "below_conduction_band_eV": 0.47, "kind": "electron localised at the defect"}, {"charges": "0/-1", "above_valence_band_eV": null, "below_conduction_band_eV": null}], "formation_energy_with_fermi_level_at_valence_band_top_eV": {"+1": -0.8, "0": 0.59, "-1": 2.32}, "formation_energy_with_fermi_level_in_mid_gap_eV": 0.13, "growth_for_these_energies": {"favours_the_defect": "most", "chemical_potentials_from_elements_at_0_K_eV": {"Ta": -2.12, "Hf": -3.91}, "in_equilibrium_with": ["solid TaS₂ from the Materials Project"]}, "unpaired_electrons": {"+1": 0, "0": 1, "-1": 2}, "capture_of_a_carrier": {"charge_before": 0, "captures": "hole", "zero_phonon_line_eV": 1.39, "relaxation_energy_eV": 0.28, "mean_phonon_energy_meV": 32, "huang_rhys_factor": 8.6, "classical_barrier_to_nonradiative_capture_eV": 1.1, "emission_peak_if_radiative_eV": 1.11, "emission_width_at_300_K_eV": 0.3}}, "bader_charges": {"method": "Bader's partition of r²SCAN+rVV10's density in our DFT code, on VASP's structures and spins, in units of e. They are usually much smaller than formal charges.", "by_the_cell's_charge": {"+1": {"guest": 2.27, "atom_that_it_replaces": 2.25, "nearest_neighbours": [{"element": "S", "count": 6, "mean_charge": -1.04, "in_the_perfect_crystal": -1.12}]}, "−1": {"guest": 1.98, "atom_that_it_replaces": 2.25, "nearest_neighbours": [{"element": "S", "count": 6, "mean_charge": -1.12, "in_the_perfect_crystal": -1.12}]}}}, "second_code": {"method": "Our DFT code repeated the stable states in r²SCAN+rVV10 as single points on VASP's structures and spins, with its own PAW files and its own energies of the elements. It then searched each for a lower electronic state, with the spin free and the atoms held. The structures, the band edges, any change in a larger supercell and any hydrogen-like estimate are taken from the first calculation, so those aren't checked. For a localised carrier only the closed shell at its structure was repeated, since its energy is taken from that.", "levels_above_valence_band": {"(+1/0)": {"VASP_eV": 1.39, "dft_eV": 1.4, "difference_as_percent_of_the_gap": 0.5}}, "formation_energy_from_the_elements_in_mid_gap": {"VASP_eV": 1.99, "dft_eV": 1.93, "difference_as_percent": -3.2}, "search_by_charge": {"+1": "It found no state more than 0.05 eV lower.", "−1": "It found no state more than 0.05 eV lower."}}}, "HSE06": {"method": {"name": "HSE06 supercell at one k-point, with the atoms relaxed from where r²SCAN+rVV10 left them after a search in PBEsol, and corrected for its size, with r²SCAN+rVV10's changes of energy in a larger supercell of 108 atoms at four k-points", "program": "Our DFT code, after the semilocal runs in VASP 6.6.1, with our own scripts for the search, the relaxations and the size correction", "known_error": "As it's run here, against 33 measured levels of 4d and 5d metals on a site (21 in Si or Ge), this method was 0.12 eV off on average, or 10% of the gap (32% at worst), and mostly too high, where guessing mid-gap is 26% off. Any that it didn't find in the gap (6) count as at its edge. That passed our mark. As it's run here, 19 levels of single donors were 0.10 eV from measured ones on average, or 32% of their mean depth. It gave no value for 1 more, which may be the harder ones. The tests of the method as it's run here weren't blind: the calculation, and our rules for which values count, were refined after results on those cases had been seen, though nothing was fitted to them. With an earlier build of VASP, no larger supercell and the atoms held, a blind test missed our pass mark on 20 donors, whose depths were 0.13 eV from measured ones on average (59% of the mean depth)."}, "values": {"host_band_gap_eV": 1.86, "stable_charges": [1, 0, -1], "transition_levels": [{"charges": "+1/0", "above_valence_band_eV": 1.49, "below_conduction_band_eV": 0.37}, {"charges": "0/-1", "above_valence_band_eV": 1.72, "below_conduction_band_eV": 0.14}], "capture_of_a_carrier": {"charge_before": 0, "captures": "hole", "zero_phonon_line_eV": 1.49, "relaxation_energy_eV": 0.32, "mean_phonon_energy_meV": 34, "huang_rhys_factor": 9.4, "classical_barrier_to_nonradiative_capture_eV": 1.06, "emission_peak_if_radiative_eV": 1.17, "emission_width_at_300_K_eV": 0.33}}}, "DD-RSH-CAM": {"method": {"name": "DD-RSH-CAM supercell at one k-point, with the atoms relaxed from where r²SCAN+rVV10 left them after a search in PBEsol, and corrected for its size, with r²SCAN+rVV10's changes of energy in a larger supercell of 108 atoms at four k-points", "program": "Our DFT code, after the semilocal runs in VASP 6.6.1, with our own scripts for the search, the relaxations and the size correction", "known_error": "As it's run here, against 31 measured levels of 4d and 5d metals on a site (21 in Si or Ge), this method was 0.17 eV off on average, or 13% of the gap (32% at worst), and mostly too high, where guessing mid-gap is 25% off. Any that it didn't find in the gap (6) count as at its edge. That passed our mark. It gave no value for 2 more. As it's run here, 20 levels of single donors were 0.15 eV from measured ones on average, or 50% of their mean depth, and mostly too deep. The tests of the method as it's run here weren't blind: the calculation, and our rules for which values count, were refined after results on those cases had been seen, though nothing was fitted to them. With an earlier build of VASP, no larger supercell and the atoms held, a blind test missed our pass mark on 17 donors, whose depths were 0.19 eV from measured ones on average (79% of the mean depth)."}, "values": {"host_band_gap_eV": 2.07, "stable_charges": [1, 0, -1], "transition_levels": [{"charges": "+1/0", "above_valence_band_eV": 1.6, "below_conduction_band_eV": 0.47}, {"charges": "0/-1", "above_valence_band_eV": 1.81, "below_conduction_band_eV": 0.25}], "capture_of_a_carrier": {"charge_before": 0, "captures": "hole", "zero_phonon_line_eV": 1.6, "relaxation_energy_eV": 0.32, "mean_phonon_energy_meV": 34, "huang_rhys_factor": 9.4, "classical_barrier_to_nonradiative_capture_eV": 1.26, "emission_peak_if_radiative_eV": 1.27, "emission_width_at_300_K_eV": 0.33}}}}, "agreement": "The functionals r²SCAN+rVV10, HSE06 and DD-RSH-CAM agree that this defect can turn positive (a donor level) or negative (an acceptor level), and that it is stable at a charge of +1, 0 and −1. A level counts here however deep it is, and needn't dope the crystal. Of the levels that can be compared, (+1/0) differs most: r²SCAN+rVV10, HSE06 and DD-RSH-CAM put it 75%, 80% and 77% of the way up their gaps, and differ by 5% of the gap. Levels that aren't settled in r²SCAN+rVV10 are left out of this comparison, and may differ more. These results aren't independent: the hybrids start from r²SCAN+rVV10's structures and spins, or from each other's, and try no other charge, and r²SCAN+rVV10 takes HSE06's band edges.", "formation_energy_from_the_elements_in_mid_gap": {"about": "The guest comes from its element at 0 K, and any atom that it replaces returns to its own, so no compound limits their chemical potentials. The Fermi level is in the middle of HSE06's gap, and each method has its own lowest charge there. The elements have r²SCAN's structures and magnetic orders in each method, but for weak moments and moves worth under 0.05 eV, and any change that r²SCAN found in a larger supercell is added in each. Unless it's noted otherwise, the r²SCAN and rev-vdW-DF2 values are VASP's, shifted by our DFT code's difference from it on single points in r²SCAN. The HSE06 value comes from the same code and supercells as its levels, with no dispersion forces. The rev-vdW-DF2 value comes from single points in VASP on r²SCAN's structures and spins, at each charge within 0.5 eV of the lowest in r²SCAN. HSE06's and rev-vdW-DF2's formation energies haven't been checked against measurements. HSE06's value rests on elemental Hf and Ta, and a hybrid is poorly suited to a metal with partly filled d bands.", "r²SCAN+rVV10": {"program": "VASP, shifted towards our DFT code", "charge": 1, "energy_eV": 1.93}, "HSE06": {"program": "our DFT code", "charge": 1, "energy_eV": 1.83, "by_charge_with_fermi_level_at_valence_band_top_eV": {"+1": 0.9, "0": 2.39, "−1": 4.11}}, "rev-vdW-DF2": {"program": "VASP, shifted towards our DFT code", "charge": 1, "energy_eV": 1.75}, "agreement": {"on_the_sign": "they agree", "spread_eV": 0.18, "spread_as_percent_of_the_mean_size": 10}}, "explaining_quantities": {"about": "These are for the first supercell, and the charges that came out stable, except those whose energy is only an estimate. Each functional relaxes from the last one's structure, and stops once it's predicted to gain under 8 meV more (16 in r²SCAN, after its first step), so distances may be a few hundredths of an Å off its own minimum, or still the last one's. One k-point can split bonds that should be equal, by as much as 6% for a soft centre in a narrow gap, and so a splitting of that size doesn't show a real distortion. A guest's move off its site may be false too. Orbitals are Kohn–Sham ones at the supercell's one k-point, which misses the band edges, and count from that functional's own valence-band top with no correction for the cell's charge, so they aren't transition levels. The nearest atoms needn't all be bonded.", "host_band_edges_on_r²SCAN+rVV10's_structure_with_the_mean_potentials_aligned": {"r²SCAN+rVV10": {"valence_band_top_eV": 0.0, "conduction_band_bottom_eV": 1.35}, "HSE06": {"valence_band_top_eV": -0.3, "conduction_band_bottom_eV": 1.55}}, "host_static_permittivity_in_r²SCAN_principal_values": [5.4, 35.5, 35.5], "r²SCAN+rVV10": {"moments_and_shares": "within VASP's atomic spheres", "nearest_atoms_of_the_replaced_atom_Å": {"S": [2.54, 2.54, 2.54, 2.54, 2.54, 2.54]}, "by_charge": {"+1": {"no_atom_moved_in_this_functional": true, "nearest_atoms_Å": {"S": [2.45, 2.46, 2.46, 2.46, 2.47, 2.47]}, "guest_off_its_site_Å": 0.02, "largest_move_of_a_host_atom_Å": 0.09, "the_cell's_moment_μB": 0, "highest_filled_orbital": {"eV": -0.27, "percent_on_the_guest": 0}, "lowest_empty_orbital": {"eV": 0.99, "percent_on_the_guest": 42}}, "0": {"nearest_atoms_Å": {"S": [2.46, 2.47, 2.5, 2.5, 2.5, 2.5]}, "guest_off_its_site_Å": 0.0, "largest_move_of_a_host_atom_Å": 0.07, "percent_of_the_trapped_carrier_on_the_guest": 51}, "-1": {"nearest_atoms_Å": {"S": [2.5, 2.5, 2.51, 2.51, 2.53, 2.53]}, "guest_off_its_site_Å": 0.0, "largest_move_of_a_host_atom_Å": 0.05, "the_cell's_moment_μB": 2, "moment_on_the_guest_μB": 0.7, "highest_filled_orbital": {"eV": 1.38, "percent_on_the_guest": 39}, "lowest_empty_orbital": {"eV": 1.51, "percent_on_the_guest": 1}}}}, "HSE06": {"moments_and_shares": "Hirshfeld's and Voronoi's, in our DFT code", "nearest_atoms_of_the_replaced_atom_Å": {"S": [2.54, 2.54, 2.54, 2.54, 2.54, 2.54]}, "by_charge": {"+1": {"nearest_atoms_Å": {"S": [2.45, 2.45, 2.45, 2.46, 2.46, 2.46]}, "guest_off_its_site_Å": 0.01, "largest_move_of_a_host_atom_Å": 0.1, "the_cell's_moment_μB": 0, "highest_filled_orbital": {"eV": -0.28, "percent_on_the_guest": 0}, "lowest_empty_orbital": {"eV": 1.52, "percent_on_the_guest": 27}}, "0": {"nearest_atoms_Å": {"S": [2.46, 2.46, 2.5, 2.5, 2.5, 2.5]}, "guest_off_its_site_Å": 0.0, "largest_move_of_a_host_atom_Å": 0.08, "the_cell's_moment_μB": 1, "moment_on_the_guest_μB": 0.53, "highest_filled_orbital": {"eV": 1.07, "percent_on_the_guest": 41}, "lowest_empty_orbital": {"eV": 1.95, "percent_on_the_guest": 23}}, "-1": {"nearest_atoms_Å": {"S": [2.5, 2.5, 2.5, 2.5, 2.54, 2.54]}, "guest_off_its_site_Å": 0.0, "largest_move_of_a_host_atom_Å": 0.07, "the_cell's_moment_μB": 2, "moment_on_the_guest_μB": 0.92, "highest_filled_orbital": {"eV": 1.56, "percent_on_the_guest": 36}, "lowest_empty_orbital": {"eV": 2.01, "percent_on_the_guest": 0}}}}, "DD-RSH-CAM": {"moments_and_shares": "Hirshfeld's and Voronoi's, in our DFT code", "nearest_atoms_of_the_replaced_atom_Å": {"S": [2.54, 2.54, 2.54, 2.54, 2.54, 2.54]}, "by_charge": {"+1": {"nearest_atoms_Å": {"S": [2.45, 2.45, 2.45, 2.46, 2.46, 2.46]}, "guest_off_its_site_Å": 0.01, "largest_move_of_a_host_atom_Å": 0.1, "the_cell's_moment_μB": 0, "highest_filled_orbital": {"eV": -0.29, "percent_on_the_guest": 0}, "lowest_empty_orbital": {"eV": 1.74, "percent_on_the_guest": 26}}, "0": {"nearest_atoms_Å": {"S": [2.46, 2.46, 2.5, 2.5, 2.5, 2.5]}, "guest_off_its_site_Å": 0.0, "largest_move_of_a_host_atom_Å": 0.09, "the_cell's_moment_μB": 1, "moment_on_the_guest_μB": 0.54, "highest_filled_orbital": {"eV": 1.04, "percent_on_the_guest": 41}, "lowest_empty_orbital": {"eV": 2.17, "percent_on_the_guest": 22}}, "-1": {"nearest_atoms_Å": {"S": [2.5, 2.5, 2.5, 2.5, 2.54, 2.54]}, "guest_off_its_site_Å": 0.0, "largest_move_of_a_host_atom_Å": 0.07, "the_cell's_moment_μB": 2, "moment_on_the_guest_μB": 0.93, "highest_filled_orbital": {"eV": 1.53, "percent_on_the_guest": 36}, "lowest_empty_orbital": {"eV": 2.22, "percent_on_the_guest": 0}}}}}, "structure": {"host": {"relaxed_in": "r²SCAN+rVV10", "relaxed_by": "our DFT code", "cell": {"a": 3.63, "c": 5.88}, "sites": [["Hf", "1a", 0, 0, 0], ["S", "2d", "1/3", "2/3", 0.2446]], "starting_structure": "a calculated one from the Materials Project"}, "defect_in_r²SCAN+rVV10": {"supercell_vectors_Å": [[10.891, 0.0, 0.0], [5.446, 9.432, 0.0], [0.0, 0.0, 11.76]], "the_16_nearest_atoms_from_the_guest_by_charge_Å": {"+1": [["S", 0.0, 2.01, 1.4], ["S", -1.75, -1.02, 1.4], ["S", 1.75, -1.01, 1.4], ["S", -1.74, 1.0, -1.43], ["S", 1.75, 1.0, -1.42], ["S", 0.0, -2.01, -1.43], ["Hf", -1.81, 3.15, -0.02], ["Hf", -3.64, 0.0, -0.02], ["Hf", 1.82, -3.15, -0.03], ["Hf", 1.82, 3.15, -0.02], ["Hf", -1.81, -3.16, -0.02], ["Hf", 3.64, 0.0, -0.01], ["S", -3.61, 2.08, 1.41], ["S", 0.0, -4.18, 1.41], ["S", 3.62, 2.09, 1.41], ["S", 0.01, 4.17, -1.44]], "0": [["S", 0.0, 2.02, 1.41], ["S", 0.0, -2.03, -1.41], ["S", -1.77, -1.04, 1.44], ["S", -1.76, 1.03, -1.44], ["S", 1.77, -1.04, 1.44], ["S", 1.77, 1.03, -1.44], ["Hf", -3.59, 0.0, -0.01], ["Hf", 3.59, 0.0, 0.0], ["Hf", -1.82, 3.13, -0.03], ["Hf", 1.82, 3.14, -0.03], ["Hf", 1.82, -3.14, 0.02], ["Hf", -1.81, -3.14, 0.03], ["S", -3.61, 2.09, 1.43], ["S", 3.62, 2.1, 1.43], ["S", 3.61, -2.1, -1.43], ["S", -3.61, -2.1, -1.43]], "-1": [["S", -0.01, 2.05, 1.44], ["S", 0.02, -2.05, -1.44], ["S", 1.77, -1.04, 1.44], ["S", -1.77, 1.04, -1.44], ["S", -1.79, -1.03, 1.46], ["S", 1.79, 1.04, -1.46], ["Hf", -3.58, 0.0, 0.02], ["Hf", 3.58, 0.0, -0.02], ["Hf", -1.79, -3.11, 0.02], ["Hf", 1.79, 3.11, -0.02], ["Hf", -1.81, 3.13, 0.0], ["Hf", 1.81, -3.13, 0.0], ["S", 3.61, 2.09, 1.43], ["S", -3.61, -2.09, -1.44], ["S", -3.62, 2.1, 1.44], ["S", 0.01, -4.19, 1.44]]}}}, "notes": {"on all the methods": ["Charges from +1 to −3 were calculated, in a supercell of 54 atoms whose images lie 10.9 Å apart. There, at one mean-value k-point, away from Γ, VASP relaxed 31 defect structures with PBEsol, and then, with r²SCAN+rVV10, the best at each charge that the defect held. A relaxation stops, often at its first step in the second functional, once it is predicted to gain under 4 meV more in the first or 8 meV in the second (16 after its first step), and that gain is counted. One that runs out of steps may have up to 50 meV left. The size correction (after Kumagai and Oba) uses a static permittivity of 5 to 36 by axis. Of the structures in PBEsol, 12 began from random distortions, at charges of +1, 0 and −1. Where PBEsol left other forms near the best there, the lowest few were relaxed in r²SCAN+rVV10 too. That stage found no clearly lower state that is counted.", "Only the nearest neighbours are listed, so longer bonds may be left out.", "Every value leaves out spin–orbit coupling, which in r²SCAN+rVV10 hardly changes the host's gap. It is strong in the 5d shell of Ta, so any level or spin that involves that shell is less sure.", "The host was relaxed with its symmetry kept. On a coarser k-mesh that both codes took, VASP's gap with the supercell's PAW files differs from our DFT code's in HSE06 by −0.019 eV (−1.0%), and in DD-RSH-CAM by −0.070 eV (−3.4%). The conduction-band bottom is set by our DFT code's gap, so depths below it from VASP's cells would change by as much against VASP's own.", "DD-RSH-CAM's share of exact exchange comes from the electronic permittivity in r²SCAN, and wasn't made self-consistent. Fitted to the screening in the random-phase approximation on r²SCAN's bands, its inverse range is 1.31 Å⁻¹.", "The search can still miss a lower structure. In 91 settled defects of a random sample, twelve further random starting structures at each charge that they held lowered the least energy at some Fermi level by over 0.1 eV in 11, in r²SCAN's first supercell. The median of those falls was 0.4 eV (17% of the gap), and the largest 1.9 eV. Counting unstable charges too, 27 of 424 states fell by over 0.1 eV. This record's values include no such further random structures.", "To scale any error here, 0.1 eV is 5.4% of this crystal's gap in HSE06. The tests and other runs of ours that the methods' notes cite mostly used earlier builds of the programs."], "on r²SCAN+rVV10": ["Aligned by the mean electrostatic potential, HSE06's valence-band top lies 0.30 eV below r²SCAN+rVV10's, and its conduction-band bottom 0.20 eV above r²SCAN+rVV10's, whose gap is 1.35 eV with the supercell's settings. Unless it is said below, a deep level stays put while those edges move, so its depth changes by that edge's shift.", "With r²SCAN+rVV10, VASP also relaxed the states that are stable or nearly so in a larger supercell, of 108 atoms whose images lie 13.9 Å apart, and corrected them likewise. That changed their energies by −0.09 eV at +1, +0.06 eV at 0, +0.12 eV at 0 with the electron trapped and +0.04 eV at −1. In that cell they and the perfect crystal were last relaxed with four k-points in place of one, which by itself changed their energies by up to 0.04 eV, except that a state with a trapped or a widely spread carrier kept one, and takes that change from a state without it. The results include those changes, while the structures and the relaxation that follows a capture are the first cell's. Any other charge takes the change of the nearest one that was repeated without a trapped carrier. Counting from the valence-band top, the first cell alone gave (+1/0) at 1.18 eV; (0/−1) unsettled at 1.80 eV. A still larger cell might move (+1/0) by up to as much again, either way.", "At the level (+1/0) the electron is localised on a single Ta (one with 6 S neighbours). Its energy is taken from the orbital that it fills, in the distorted cell with that orbital empty, since r²SCAN would spread it out, and moves with the conduction-band bottom from r²SCAN to HSE06. The level (0/−1) isn't settled, since if the localised electron comes out too deep, it comes out too near the conduction band. The crossing (+1/−1) doesn't depend on that, and lies 1.56 eV above the valence-band top.", "At a charge of +1, it has 6 S at 2.46 Å, where Hf had 6 S at 2.54 Å. At a charge of −1, with two unpaired electrons and 53% of the atoms' spin on one Ta, it has 6 S at 2.50 to 2.53 Å, where Hf had 6 S at 2.54 Å. At a charge of 0 the defect has the localised electron. 51% of its orbital is on one Ta, with 22% in all on two Hf nearby. The Ta's 6 bonds to S, of 2.46 Å, lengthen by between 0.00 and 0.05 Å.", "At a charge of 0 the defect can capture a hole from the valence-band top, which frees 1.39 eV. The atoms then move, by 1.6 amu^½ Å in mass-weighted distance, and give 0.28 eV to phonons, so the emission peaks at 1.11 eV. Of that relaxation, 0.18 eV is the correction for the cell's size, mostly for the ions' polarisation beyond it. The motion and its forces are only those within the cell. By the forces that set off that motion, the phonons' mean energy is 32 meV, and so the Huang–Rhys factor is 8.6. That makes the band 0.22 eV wide at half its height in the cold, and 0.30 eV at 300 K. The two states' parabolas cross 1.1 eV up, which is the classical barrier to capture without light. Any error in HSE06's gap passes into these energies. Stiff modes rule the phonons' mean energy, so the Huang–Rhys factor is a lower bound. This isn't the light of a transition within Ta's own d or f shells, which wasn't calculated. In our tests of an earlier version of this method in GaN, emission peaks were 0.15 to 0.9 eV too low, or 4 to 26% of its gap. This capture's relaxation rests on one k-point in the first supercell, and has no usable check on more. ", "Where Ta has a partly filled d or f shell, its levels are less sure, since r²SCAN misplaces such a shell.", "These numbers aren't settled, and are only for information. Counted from the valence-band top, the runs put the level (0/−1) at 1.73 eV.", "With the Fermi level less than 0.80 eV above the valence-band top its energy is below zero, so it would form until it had pushed the Fermi level back.", "The charge 0 is stable by only 0.17 eV, which is within this method's error, so it may not be stable at all.", "The chemical potentials rest on energies at 0 K in r²SCAN+rVV10, by our DFT code, of the elements, the host and any competing phases, each relaxed within its symmetry and searched for lower magnetic states in small cells. Those phases were picked from lists of known and predicted crystals by earlier calculations and learned potentials' estimates, so one may have been missed. Unmeasured cells that seem to be only the host with a little of the guest weren't counted.", "The formation energy depends only on the difference between the two chemical potentials, and other pairs may give the same."], "on HSE06": ["Our DFT code then relaxed the perfect cell and five of the defect's structures in HSE06, on the same lattice but without dispersion forces. The perfect cell's atoms moved by up to 0.01 Å, which gained 0.01 eV, and the defect's structures were given the same moves beforehand. The valence-band top and the gap of 1.86 eV are HSE06's by our DFT code for the crystal's own cell, whose atoms were relaxed likewise, but on a k-mesh and with its symmetry kept. That widened the gap by 0.01 eV.", "At each structure's end our DFT code searched for a lower electronic state, with the net spin free. The atoms were held in that search, so it can miss a state that is lower only once they have moved. For the states that count it found none more than 0.03 eV lower.", "With r²SCAN+rVV10, VASP also relaxed the states that are stable or nearly so in a larger supercell, of 108 atoms whose images lie 13.9 Å apart, and corrected them likewise. That changed their energies by −0.09 eV at +1, +0.12 eV at 0 and +0.04 eV at −1. In that cell they and the perfect crystal were last relaxed with four k-points in place of one, which by itself changed their energies by up to 0.04 eV, except that a state with a trapped or a widely spread carrier kept one, and takes that change from a state without it. HSE06 wasn't run in that cell, and its energies at those charges are given the same changes. A still larger cell might move a level by up to as much again, either way. Any other charge takes the change of the nearest one that was repeated without a trapped carrier. Where its own electron is spread and not trapped, that state takes the change of the one without it.", "As the Fermi level rises through the gap, the defect's charge goes from +1 to 0, then −1. (+1/0) lies 1.49 eV above the valence-band top and 0.37 eV below the conduction-band bottom. (0/−1) lies 1.72 eV above the valence-band top and 0.14 eV below the conduction-band bottom.", "Counting from the valence-band top, the study from r²SCAN+rVV10's energies, in HSE06's gap of 1.85 eV on r²SCAN's structure, has (+1/0) at 1.39 eV; (0/−1) unsettled at 1.73 eV. That study's energy at a charge of 0 isn't plain r²SCAN's, whose self-interaction tends to spread a carrier. The trapped electron's energy is taken from its orbital, as calculated in the same structure without that carrier.", "At a charge of +1, it has 6 S at 2.45 Å, where Hf had 6 S at 2.55 Å. At a charge of 0, with one unpaired electron and 53% of the atoms' spin on one Ta, it has 6 S at 2.46 to 2.50 Å, where Hf had 6 S at 2.55 Å. At a charge of −1, with two unpaired electrons and 46% of the atoms' spin on one Ta, it has 6 S at 2.50 to 2.54 Å, where Hf had 6 S at 2.55 Å.", "The defect's own relaxation in HSE06 gained 0.01 eV at +1, 0.03 eV at 0 and 0.03 eV at −1. With self-interaction taken out, the study in r²SCAN traps an electron 0.47 eV from the conduction-band bottom, at a charge of 0. Methods can differ by half an eV or more on such a carrier, even on one structure.", "At a charge of 0 the defect can capture a hole from the valence-band top, which frees 1.49 eV. The atoms then move, by 1.7 amu^½ Å in mass-weighted distance, and give 0.32 eV to phonons, so the emission peaks at 1.17 eV. Of that relaxation, 0.19 eV is the correction for the cell's size, mostly for the ions' polarisation beyond it. The motion and its forces are only those within the cell. By the forces that set off that motion, the phonons' mean energy is 34 meV, and so the Huang–Rhys factor is 9.4. That makes the band 0.25 eV wide at half its height in the cold, and 0.33 eV at 300 K. The two states' parabolas cross 1.1 eV up, which is the classical barrier to capture without light. Any error in HSE06's gap passes into these energies. Stiff modes rule the phonons' mean energy, so the Huang–Rhys factor is a lower bound. This isn't the light of a transition within Ta's own d or f shells, which wasn't calculated. This hybrid's light, as it's calculated here, wasn't checked against measurement. This capture's relaxation rests on one k-point in the first supercell, and has no usable check on more. ", "Where Ta has a partly filled d or f shell, its levels are less sure, since its starting structures and spins come from semilocal functionals, and a hybrid too can misplace such a shell.", "The charge 0 is stable by only 0.11 eV, which is within this method's error, so it may not be stable at all."], "on DD-RSH-CAM": ["Our DFT code then relaxed the perfect cell and five of the defect's structures in DD-RSH-CAM, on the same lattice but without dispersion forces. The perfect cell's atoms moved by up to 0.01 Å, which gained 0.02 eV, and the defect's structures were given the same moves beforehand. The valence-band top and the gap of 2.07 eV are DD-RSH-CAM's by our DFT code for the crystal's own cell, whose atoms were relaxed likewise, but on a k-mesh and with its symmetry kept. That hardly changed the gap. DD-RSH-CAM's share of exact exchange falls from 100% at short range to 13% at long range, which is the inverse of the crystal's electronic permittivity, and is half way between at 0.4 Å. Where a band edge is made of d levels whose shell isn't full, DD-RSH-CAM's gap can be far too wide: by 1 to 3 eV in the monoxides from MnO to NiO (Liu et al., 2020, J. Phys.: Condens. Matter 32, 015502). In our tests it is 0.7 eV too wide in TiO₂, whose shell is empty, and in LiCoO₂, whose cobalt has no moment, it is 6.5 eV where HSE06 gives 4.2.", "At each structure's end our DFT code searched for a lower electronic state, with the net spin free. The atoms were held in that search, so it can miss a state that is lower only once they have moved. For the states that count it found none more than 0.03 eV lower.", "With r²SCAN+rVV10, VASP also relaxed the states that are stable or nearly so in a larger supercell, of 108 atoms whose images lie 13.9 Å apart, and corrected them likewise. That changed their energies by −0.09 eV at +1, +0.12 eV at 0 and +0.04 eV at −1. In that cell they and the perfect crystal were last relaxed with four k-points in place of one, which by itself changed their energies by up to 0.04 eV, except that a state with a trapped or a widely spread carrier kept one, and takes that change from a state without it. DD-RSH-CAM wasn't run in that cell, and its energies at those charges are given the same changes. A still larger cell might move a level by up to as much again, either way. Any other charge takes the change of the nearest one that was repeated without a trapped carrier. Where its own electron is spread and not trapped, that state takes the change of the one without it.", "As the Fermi level rises through the gap, the defect's charge goes from +1 to 0, then −1. (+1/0) lies 1.60 eV above the valence-band top and 0.47 eV below the conduction-band bottom. (0/−1) lies 1.81 eV above the valence-band top and 0.25 eV below the conduction-band bottom.", "Counting from the valence-band top, the study from r²SCAN+rVV10's energies, in HSE06's gap of 1.9 eV, has (+1/0) at 1.39 eV; (0/−1) unsettled at 1.73 eV. That puts (+1/0) 0.47 eV below HSE06's conduction-band bottom. That study's energy at a charge of 0 isn't plain r²SCAN's, whose self-interaction tends to spread a carrier. The trapped electron's energy is taken from its orbital, as calculated in the same structure without that carrier.", "At a charge of +1, it has 6 S at 2.45 Å, where Hf had 6 S at 2.55 Å. At a charge of 0, with one unpaired electron and 53% of the atoms' spin on one Ta, it has 6 S at 2.46 to 2.50 Å, where Hf had 6 S at 2.55 Å. At a charge of −1, with two unpaired electrons and 46% of the atoms' spin on one Ta, it has 6 S at 2.50 to 2.54 Å, where Hf had 6 S at 2.55 Å.", "The defect's own relaxation in DD-RSH-CAM gained 0.01 eV at +1, 0.02 eV at 0 and 0.02 eV at −1. With self-interaction taken out, the study in r²SCAN traps an electron 0.47 eV from the conduction-band bottom, at a charge of 0. Methods can differ by half an eV or more on such a carrier, even on one structure.", "At a charge of 0 the defect can capture a hole from the valence-band top, which frees 1.60 eV. The atoms then move, by 1.7 amu^½ Å in mass-weighted distance, and give 0.32 eV to phonons, so the emission peaks at 1.27 eV. Of that relaxation, 0.19 eV is the correction for the cell's size, mostly for the ions' polarisation beyond it. The motion and its forces are only those within the cell. By the forces that set off that motion, the phonons' mean energy is 34 meV, and so the Huang–Rhys factor is 9.4. That makes the band 0.25 eV wide at half its height in the cold, and 0.33 eV at 300 K. The two states' parabolas cross 1.3 eV up, which is the classical barrier to capture without light. Any error in DD-RSH-CAM's gap passes into these energies. Stiff modes rule the phonons' mean energy, so the Huang–Rhys factor is a lower bound. This isn't the light of a transition within Ta's own d or f shells, which wasn't calculated. This hybrid's light, as it's calculated here, wasn't checked against measurement. This capture's relaxation rests on one k-point in the first supercell, and has no usable check on more. ", "Where Ta has a partly filled d or f shell, its levels are less sure, since its starting structures and spins come from semilocal functionals, and a hybrid too can misplace such a shell.", "The charge 0 is stable by only 0.10 eV, which is within this method's error, so it may not be stable at all."]}, "run_times": ["HSE06 single point, with a search for lower states, in our DFT code, 2 runs (54 atoms): 207 to 311 s each on 8 vCPUs (AMD EPYC, Intel Xeon).", "HSE06 relaxation, with a search for lower states, in our DFT code, 6 runs (54 atoms): 173 to 2,544 s each on 8 vCPUs (AMD EPYC, Intel Xeon).", "HSE06 band edges of the host in our DFT code (3 atoms): 7 s on 16 vCPUs (AMD EPYC).", "HSE06 relaxation of the host's own cell in our DFT code (3 atoms): 13 s on 8 vCPUs (Intel Xeon).", "HSE06 band edges of the host in our DFT code (3 atoms): 11 s on 8 vCPUs (AMD EPYC).", "DD-RSH-CAM single point, with a search for lower states, in our DFT code, 2 runs (54 atoms): 242 to 289 s each on 8 vCPUs (AMD EPYC, Intel Xeon).", "DD-RSH-CAM relaxation, with a search for lower states, in our DFT code, 6 runs (54 atoms): 166 to 5,614 s each on 8 vCPUs (AMD EPYC, Intel Xeon).", "DD-RSH-CAM band edges of the host in our DFT code (3 atoms): 7 s on 16 vCPUs (AMD EPYC).", "DD-RSH-CAM relaxation of the host's own cell in our DFT code (3 atoms): 11 s on 8 vCPUs (AMD EPYC).", "DD-RSH-CAM band edges of the host in our DFT code (3 atoms): 16 s on 8 vCPUs (Intel Xeon).", "HSE06 single point of a reference in our DFT code, 2 runs (1 to 2 atoms): 13 to 21 s each on 8 vCPUs (AMD EPYC).", "r²SCAN+rVV10 single point, with a search for lower states, in our DFT code, 4 runs (54 atoms): 63 to 132 s each on 8 vCPUs (AMD EPYC, Intel Xeon).", "r²SCAN+rVV10 single point of a reference in our DFT code, 2 runs (1 to 2 atoms): 6 to 22 s each on 8 vCPUs (Intel Xeon)."]}